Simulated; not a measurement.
{"formula": "MgSb2Se4", "space_group": "C2/m", "property": "electric field gradients and quadrupole couplings", "method": {"name": "r²SCAN+rVV10", "program": "dft", "known_error": "In our tests on 74 crystals, 83 quadrupole couplings of various elements lay typically 10% from the measured ones, and within 25% four times in five, though small ones can be far off."}, "notes": ["The gradients are for atoms at rest. Vzz is the tensor's principal value of largest size. A coupling is the size of eQVzz/h, for the isotope's tabulated quadrupole moment Q (Stone, IAEA, INDC(NDS)-0833, 2021). A site's number counts its element's sites in the structure's order.", "Spin–orbit coupling is left out, which can move the gradients at and beside Sb. In our tests it moved some heavy elements' by next to nothing, and Bi's in Bi₂Se₃ by over half.", "The remaining notes are on the crystal's structure and ground state.", "Without spin–orbit coupling, a narrow gap in r²SCAN+rVV10 of a compound of Sb, Te, Hg or Tl can be too wide as well as too narrow."], "values": {"sites": {"Mg": {"Vzz_1e21_V_per_m2": 1.01, "asymmetry": 0.27, "isotope": "25Mg", "quadrupole_coupling_size_MHz": 4.86, "highest_NQR_line_MHz": 1.44}, "Sb": {"Vzz_1e21_V_per_m2": -2.1, "asymmetry": 0.35, "Vzz_axis": "at 50° to its shortest bond (to Se)", "isotope": "121Sb", "quadrupole_coupling_size_MHz": 27.6, "highest_NQR_line_MHz": 8.1}, "Se1": {"Vzz_1e21_V_per_m2": -10.6, "asymmetry": 0.3}, "Se2": {"Vzz_1e21_V_per_m2": 6.53, "asymmetry": 0.49}}}, "structure": {"cell": {"a": 14.539, "b": 3.996, "c": 6.963, "beta": 116.18}, "sites": [["Mg", "2a", 0, 0, 0], ["Sb", "4i", 0.2712, 0, 0.2803], ["Se", "4i", 0.1158, 0, 0.4485], ["Se", "4i", 0.3811, 0, 0.0304]], "relaxed_in": "r²SCAN+rVV10", "starting_structure": "a calculated one from the Alexandria database"}, "ground_state": {"method": "r²SCAN+rVV10", "program": "dft", "energy_above_hull_meV_per_atom": 75, "magnetic_order": "none"}, "notes_on_the_results": {"notes": ["By Löwdin's projections, Sb's p orbital along the axis of Vzz holds 0.82 electrons, and the two across it 0.80 each on average. These counts move charge from anions to cations, so they compare only between sites with like neighbours, and to about 0.03 electron. In our tests an imbalance of under 0.2 electron followed the gradient poorly.", "The remaining notes are on the crystal's structure and ground state.", "Another structure of this formula, one built by analogy with a form of CdSb₂Se₄, in space group C2/m too but with its atoms arranged differently, lies 65 meV per atom below the crystal."]}, "run_times": {"this_property": ["r²SCAN+rVV10 single point with electric field gradients (7 atoms, 240 k-points): 23 s on 4 vCPUs (Intel Xeon).", "r²SCAN+rVV10 single point (7 atoms, 240 k-points): 29 s on 4 vCPUs (AMD EPYC).", "Together these used 3.5 vCPU-minutes."]}}